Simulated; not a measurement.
{"formula": "CdBeSe2", "space_group": "Pna2_1", "property": "point defect", "of": {"defect": "Se on Cd's site"}, "method": {"name": "DD-RSH-CAM supercell at one k-point, with the atoms held where r²SCAN left them after a search in PBEsol, and corrected for its size", "program": "VASP 6.6.1, with our DFT code for the band gap and the permittivities, and pydefect 0.10.1 for the correction"}, "notes": ["Charges from +4 to −2 were calculated, in a supercell of 64 atoms whose images lie 12.4 Å apart. There, at one mean-value k-point, away from Γ, VASP relaxed 26 defect structures with PBEsol, and then, with r²SCAN, the best at each charge that the defect held. A relaxation stops, often at its first step in the second functional, once it is predicted to gain under 4 meV more in the first or 8 meV in the second, and that gain is counted. One that runs out of steps may have up to 50 meV left. The size correction (after Kumagai and Oba) uses a static permittivity of 9.0 to 9.7 by axis.", "Only the nearest neighbours are listed, so longer bonds may be left out.", "The remaining notes are on the crystal's structure and ground state.", "The gap in r²SCAN is typically 20 to 30% too narrow, by our tests."], "caution": "Some of these results are doubtful; see the notes after them.", "values": {"host_band_gap_eV": 3.31, "stable_charges": [2, 1, 0, -2], "further_charges_may_be_stable": true, "transition_levels": [{"charges": "+2/+1", "above_valence_band_eV": 0.28, "below_conduction_band_eV": 3.03}, {"charges": "+1/0", "above_valence_band_eV": 0.82, "below_conduction_band_eV": 2.49}, {"charges": "0/-2", "above_valence_band_eV": 2.08, "below_conduction_band_eV": 1.23}]}, "structure": {"cell": {"a": 6.785, "b": 8.032, "c": 6.525}, "sites": [["Cd", "4a", 0.0887, 0.1227, 0], ["Be", "4a", 0.0719, 0.6258, 0.0014], ["Se", "4a", 0.0534, 0.5982, 0.6575], ["Se", "4a", 0.109, 0.1518, 0.5961]], "relaxed_in": "r²SCAN", "starting_structure": "a calculated one from the Alexandria database"}, "ground_state": {"method": "r²SCAN", "program": "our DFT code", "energy_above_hull_meV_per_atom": 26, "magnetic_order": "none"}, "notes_on_the_results": {"notes": ["VASP then ran DD-RSH-CAM on five of the defect's structures and on the perfect cell, with the atoms held. Those are the states that were stable in r²SCAN or might become so, and the hybrid hasn't tested any other charge. The valence-band top is the perfect cell's highest level, moved by r²SCAN's step from its k-point to the true top, and the gap of 3.3 eV is DD-RSH-CAM's by our DFT code. DD-RSH-CAM's share of exact exchange falls from 100% at short range to 16% at long range, which is the inverse of the crystal's electronic permittivity, and is half way between at 0.4 Å.", "As the Fermi level rises through the gap, the defect's charge goes from +2 to +1, then 0, then −2. (+2/+1) lies 0.28 eV above the valence-band top and 3.03 eV below the conduction-band bottom. (+1/0) lies 0.82 eV above the valence-band top and 2.49 eV below the conduction-band bottom. (0/−2) lies 2.08 eV above the valence-band top and 1.23 eV below the conduction-band bottom. It takes more than one electron at once, but there the charge −1 lies 0.00 eV higher, so near that a negative U isn't shown.", "Counting from the valence-band top, the study from r²SCAN's energies, in HSE06's gap of 2.8 eV, has (+2/+1) at 0.15 eV; (+1/0) at 0.60 eV; (0/−1) at 1.80 eV; (−1/−2) at 1.84 eV. That puts (+2/+1) 2.67 eV, (+1/0) 2.21 eV, (0/−1) 1.02 eV and (−1/−2) 0.98 eV below HSE06's conduction-band bottom.", "At a charge of +2, it has 4 Se at 2.51 to 2.77 Å, where Cd had 4 Se at 2.65 Å. At a charge of +1, with one unpaired electron and 82% of the atoms' spin on two Se, it has 3 Se at 2.46 to 2.76 Å, where Cd had 4 Se at 2.65 Å (of which 1 Se is now 3.13 Å away), and lies 0.4 Å off the site. At a charge of 0, it has 3 Se at 2.52 to 2.62 Å, where Cd had 4 Se at 2.65 Å (of which 1 Se is now 3.52 Å away), and lies 0.9 Å off the site. At a charge of −2, it has 1 Be at 2.14 Å and 2 Se at 2.52 to 2.61 Å, where Cd had 4 Se at 2.65 Å (of which 2 Se are now 3.43 to 3.52 Å away), and lies 1.2 Å off the site, and one Be atom has moved 0.8 Å towards the defect's site.", "That near the valence-band top, and at so high a charge, (+2/+1) may not lie in the gap at all, given the error of the correction for the cell's size."], "on_the_method": {"known_error": "This sort of defect wasn't checked systematically, but donors' levels deeper than 0.1 eV were 0.4 eV from measured ones on average, and anion vacancies' 0.2 eV."}}, "run_times": {"this_property": ["Our DFT code, r²SCAN DFPT permittivity and Born charges with their ground state (16 atoms, 48 k-points, further k-points of its own for the field's response): 68 s on 16 vCPUs (AMD EPYC).", "Our DFT code, RPA@r²SCAN dielectric matrix at one q-point with its ground state (16 atoms, 2 k-points, 1,483 empty bands, 150 eV screening cutoff): 55 s on 16 vCPUs (AMD EPYC).", "Our DFT code, DD-RSH-CAM single point (16 atoms, 36 k-points): 2.7 min on 16 vCPUs (AMD EPYC).", "Our DFT code, r²SCAN single point (16 atoms, 36 k-points): 16 s on 4 vCPUs (AMD EPYC).", "Our DFT code, HSE06 single point (16 atoms, 36 k-points): 1.8 min on 16 vCPUs (AMD EPYC).", "Our DFT code, r²SCAN single point with band energies (16 atoms, 54 k-points, bands at 4 k-points): 22 s on 4 vCPUs (AMD EPYC).", "Our DFT code, r²SCAN DFPT Γ-point phonons, permittivity and Born charges with their ground state (16 atoms, 48 k-points, further k-points of its own for the field's response): 2.9 min on 16 vCPUs (AMD EPYC).", "pydefect, finite-size charge corrections, 29 runs: 1 to 2 s each on 4 vCPUs (AMD EPYC), summing to 57 s.", "Its runs, timed or not, include those on the perfect crystal, and the semilocal search for the defect's structures."]}}